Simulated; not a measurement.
{"formula": "Zr2FeIr9", "space_group": "P4/mmm", "property": "orbital make-up of the electronic states", "method": {"name": "r²SCAN, with Löwdin's projections of the states", "program": "our DFT code", "known_error": "In our tests on 61 crystals, our DFT code and VASP agreed within 0.05 eV on a centre and 1 point on a share nine times in ten, but another choice of orbitals often changes a share by 10 to 60% of itself, and typically moves a centre by 0.1 eV, or by 0.3 for an early metal's d and 0.7 for a metal's p."}, "notes": ["Our DFT code projects the states on free atoms' orbitals, made orthogonal by Löwdin's method, and our own script averages over energy, so counts and shares are approximate.", "A shell's centre is the mean energy of the middle 80% of its filled states, over all its element's atoms, and its marks are the means around their 10% and 90% points. Its count includes its share of the bonds, so a formally empty shell has one too.", "Energies are from the Fermi level, and states are counted down to −12 eV, or −17 for Zr 4d. A shell may have gaps between its marks, so its centre is a mean and needn't be a level. Weight in a distant band can pull a mark far out, and the centre too.", "Densities of states are of both spins, and are converged to about 5%, except beside narrow peaks and in dips. Those at the Fermi level are averaged over about 0.1 eV, so beside a steep edge they take in its tail.", "The rest of the states lies in shells that aren't named, such as most elements' outer s, or in no orbital, as between the atoms. Most metals' empty p shells aren't projected on, so their neighbours' counts and shares take in part of that weight.", "These states are calculated without spin–orbit coupling, which would split Ir 5d.", "The remaining notes are on the crystal's structure and ground state.", "r²SCAN puts the magnetic metals Cr, Fe and Co too low in energy beside many of their compounds, so one that has been made can seem unstable, most of all where that element is among its competing phases.", "r²SCAN can give a metal moments that are too large, or that the real one lacks, and can choose the wrong order."], "structure": {"cell": {"a": 3.916, "c": 11.692}, "sites": [["Zr", "2g", 0, 0, 0.3299], ["Fe", "1a", 0, 0, 0], ["Ir", "1c", 0.5, 0.5, 0], ["Ir", "2e", 0, 0.5, 0.5], ["Ir", "2h", 0.5, 0.5, 0.3302], ["Ir", "4i", 0, 0.5, 0.1572]], "relaxed_in": "r²SCAN", "starting_structure": "a calculated one from the Alexandria database"}, "values": {"filled_shells": {"Zr 4d": {"electrons_per_atom": 3.1, "centre_eV": -3.36, "lower_mark_eV": -6.1, "upper_mark_eV": -0.8}, "Fe 3d": {"electrons_per_atom": 6.5, "centre_eV": -3.62, "lower_mark_eV": -5.8, "upper_mark_eV": -1.0}, "Ir 5d": {"electrons_per_atom": 7.9, "centre_eV": -3.2, "lower_mark_eV": -5.8, "upper_mark_eV": -0.8}}, "states_at_the_fermi_level_per_eV_per_atom": 0.68, "mean_states_per_eV_per_atom_in_ranges_from_the_fermi_level": {"−1.5 to 0 eV": 1.08, "−0.3 to 0 eV": 0.74, "0 to 0.3 eV": 0.65, "0 to 1.5 eV": 0.65}, "shares_at_the_fermi_level_percent": {"Ir 5d": 76, "Zr 4d": 6, "Fe 3d": 4, "the rest": 13}, "states_at_the_fermi_level_per_eV_per_atom_of_its_element": {"Zr 4d": 0.26, "Fe 3d": 0.35, "Ir 5d": 0.69}}, "ground_state": {"method": "r²SCAN", "program": "our DFT code", "energy_above_hull_meV_per_atom": 24, "magnetic_order": "ferromagnetic"}, "notes_on_the_results": {"notes": ["Within 1.5 eV of the Fermi level the density of states, per eV and atom and averaged over about 0.1 eV, is highest (1.38) at −1.15 eV. Within 1.5 eV of the Fermi level it is lowest (0.43) at +0.50 eV."]}, "run_times": {"this_property": ["Our DFT code, r²SCAN single point with density of states, 2 runs (12 atoms, 1,734-point k-mesh for the density of states, spin-polarised): 41 s (243 k-points) and 1.9 min (980 k-points) on 16 vCPUs."]}}